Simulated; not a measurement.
{"formula": "CrAsO4", "space_group": "Pnma", "property": "Bader charges", "method": {"name": "r²SCAN+U (U = 1 eV on Cr), with Bader's analysis of the density", "program": "our DFT code", "known_error": "In our tests on over 100 crystals, our DFT code's and VASP's mean charges of an element differed by 0.01 e in the median, and by about 0.3 e at most, in perchlorates, where our DFT code's match a calculation with all the electrons."}, "notes": ["A Bader charge is not an oxidation state: in a salt it's usually smaller, and in an alloy it also counts how the atoms share the space.", "Our own script averages the atoms' charges, and gives any maximum of the density on a bond between two like atoms of a non-metal or metalloid to those atoms.", "The remaining notes are on the crystal's structure and ground state.", "A real form can lie above another if it is made at high pressure or temperature. DFT can also misrank two forms, as r²SCAN puts rutile above anatase, and hcp Co above bcc.", "In our tests on oxides, the gap in r²SCAN with a U missed measured ones by 0.5 eV on average, and was about as often too wide as too narrow.", "r²SCAN+U can choose the wrong magnetic order, or give one to a crystal that really has none."], "caution": "The crystal's structure or ground state is in some doubt; see the notes after the results.", "values": {"mean_charges_e": {"Cr": 1.95, "As": 2.85, "O": -1.2}, "mean_basin_volumes_Å3": {"Cr": 7.9, "As": 7.4, "O": 13.0}}, "structure": {"cell": {"a": 8.991, "b": 6.28, "c": 4.778}, "sites": [["Cr", "4a", 0, 0, 0], ["As", "4c", 0.1807, 0.25, 0.4775], ["O", "4c", 0.1144, 0.25, 0.8164], ["O", "4c", 0.3706, 0.25, 0.4126], ["O", "8d", 0.1253, 0.0246, 0.3269]], "relaxed_in": "r²SCAN+U (U = 1 eV on Cr)", "starting_structure": "a calculated one from the Materials Project"}, "ground_state": {"method": "r²SCAN+U", "program": "our DFT code", "energy_above_hull_meV_per_atom": 19, "magnetic_order": "ferromagnetic", "kind_of_order_is_decided_in_this_method": false}, "notes_on_the_results": {"notes": ["The remaining notes are on the crystal's structure and ground state.", "The crystal lies 19 meV per atom above another structure of this formula, one from our own calculations in space group Pbcn.", "The magnetic order is undecided, since the lowest states are too close to rank with confidence.", "The gap depends on the order: in r²SCAN+U and on the same k-points, another state, with opposed spins and no net moment, has a gap that is 0.28 eV wider."]}, "run_times": {"this_property": ["Our DFT code, r²SCAN+U single point with Bader charges (24 atoms, 144 k-points, spin-polarised): 32 s on 16 vCPUs (AMD EPYC)."]}}